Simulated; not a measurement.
{"property": "capture of carriers at a defect's level", "host": "monoclinic HfO₂", "formula": "HfO2", "space_group": "P2_1/c", "defect": "Si on a site of Hf next to Ti on a site of Hf", "symbol": "Si_Hf–Ti_Hf", "level": "(-1/-2)", "method": "Every value is calculated by DFT, and not measured, in our plane-wave PAW DFT code. Each is under its method's name: the screened hybrid HSE06; DD-r²SCAN, which is r²SCAN with a share of 1/ε∞ = 0.22 of unscreened exact exchange; the middle-range hybrid HISS; or plain r²SCAN, whose gap is too narrow. The cell has 144 sites, on r²SCAN's lattice, with one mean-value k-point and smooth cutoffs centred on 510 eV (HSE06 and HISS) and 540 eV (DD-r²SCAN and r²SCAN). Each charge's start came from a search of many sites, shapes and spins in r²SCAN and HSE06, on an earlier build. HSE06 relaxed those starts. To find two states that a downhill path joins, one charge's structure is then given the other charge and relaxed. Each method relaxed both states at those spins, and followed each along the line through the minima, with closed shells kept unpolarised. Lower electronic states were searched for at both minima's structures, and not at the other points. The points take a looser SCF tolerance than the default, which moved a test's energy by under 0.2 meV. Where the carrier leaves its orbital on the defect, the difference of the two curves is extended as a straight line. Levels have Kumagai and Oba's correction (Phys. Rev. B 89, 195205), and count from that method's own band edges. The ions beyond the cell are added, as a second vibration that a point charge displaces, to the relaxation energies, Huang–Rhys factors, light, barriers and cross-sections. Cross-sections follow Alkauskas, Yan and Van de Walle (Phys. Rev. B 90, 075202), on each method's anharmonic curves. All take HSE06's electron–phonon coupling with the bands within 26 meV of the edge, uncorrected for the cell's charge, and a point charge's Sommerfeld factor at HSE06's harmonic mean mass. That analysis is by our own code. There is no spin–orbit coupling, dispersion term, vibrational entropy or narrowing of the gap by vibrations.", "lab_check": {"result": "This kind missed most of the marks that were set before it was compared with measurements. Only its levels passed. The figures are HSE06's, mostly for Si, Ge and GaN, and no gate oxide or silicon nitride was checked.", "levels": "Passed in HSE06 and DD-r²SCAN, and missed in the other two. 55 of 57 were found, and missed by 0.13 eV on average (10% of the gap), and by up to 0.67. DD-r²SCAN's missed by 0.13, HISS's by 0.18 and r²SCAN's by 0.28. Differences within a host missed by 0.14 eV, which is 90% of their mean size, though those over 0.2 eV had the right sign in 93% of pairs. The only three in oxides (Ga₂O₃ and ZnO) were all about 0.4 eV too shallow (34 to 71% of their depth). HSE06's gaps of GaN and AlN are 8% too narrow, and the other hybrids' 5 to 16% too wide. Oxides' gaps may be further off.", "relaxation_energies": "Missed. 20 were too large by 0.17 eV on average (53% of the measured mean), as an offset and not a factor, and the other hybrids' were larger still. In GaN about 0.07 eV of that comes from how the measured ones are defined. Changes within a host were good to 28%, and those over 0.1 eV had the right sign in 96% of pairs. Ten phonon energies were 37% too low, largely as they leave out the ions beyond the cell.", "light": "Missed. All 16 energies were too low, by 0.45 eV on average (17%; DD-r²SCAN's missed by 12% and HISS's by 11%) and by up to 1.3 in ZnO, though changes over 0.2 eV within a host all had the right sign. Ten widths in GaN were within 11% on average, but their order was unreliable.", "cross_sections": "Missed badly. 30 of 44 got a value. The 16 that release under three times their relaxation energy were off by a median factor of 10, and by up to 10⁵. The other 14 were off by a median factor of about 6,000, and by up to 10¹⁰ or more, nearly all too low, as were all 7 at attractive centres.", "barriers": "Missed. The cross-sections' own had a value for only 11, which missed by 0.02 eV on average, or as much as their size. Of the 16 classical barriers on the curves, 8 were under 0.1 eV, and the rest were 0.12 to 2.3 eV. So a high barrier or a small cross-section here doesn't show that the real capture is slow."}, "known_error": "A random sample, of 69 levels of 25 defects, was repeated in HSE06 in a cell about twice as large, at one k-point. In gaps over 2 eV the levels moved by 0.3% of the gap on average, the relaxation energies by 1.5% of their mean and the barriers by 5% of theirs. In narrower gaps those were 1.3%, 7% and 27%, the last mostly in a few cases. Cross-sections typically moved under twofold, but at worst by over 10⁵ (in Ge). By the later, fuller set of those repeats, about one in nine distances between the minima, and one in seven Huang–Rhys factors, moved by 10% or more. Searching 26 crossings in all coordinates changed their barriers by about 20% of their mean, and lowered 5 by over 0.1 eV. In a small cell, VASP's HSE06 repeated 172 sums of the two relaxation energies to 0.3% of their mean in the wider gaps, and to 0.5% in the narrower. In one more it ended in another electronic state, and was 55% higher. A barrier that rests on an extended curve is rough. Searching 61 defects again, with three times the random moves, found a lower state at 7 of their 183 stable charges (4%).", "definitions": "Q is the mass-weighted distance along the straight line from the higher charge's minimum (x = 0) to the lower's (x = 1). A charge's relaxation energy is its energy at the other's structure above its own minimum. Its phonon energy is from the cell's curvature along Q about that minimum, and its Huang–Rhys factor counts the phonons in its relaxation. A barrier on the curves is the least classical energy at which the two states meet, with the carrier at its band's edge. Tunnelling or a crossing off the line can make a real activation energy far lower, and a repulsive centre's field adds to it. Marcus's is (released − λ)²/4λ, for the mean relaxation energy λ, where the two are within twofold. A capture is inverted if it releases more than the final charge's relaxation energy. Light's energies are vertical ones, between the level and that band's edge. They're given where they lie in the gap and both charges keep the carrier on the defect, and don't show that it glows. A width is at half height, for a Gaussian. It takes one vibration along the line for all those in the cell, and so is narrower than they would give wherever soft and stiff ones both take part. A cross-section is for direct capture by many phonons alone, into one final structure, and is the coefficient over √(3kT/m), with the density-of-states mass. It leaves out capture through excited or hydrogen-like states, other vibrations, Auger capture and light, so a real one can be far larger. The carrier is taken to be in its band, though many oxides trap holes by themselves. A host's atom between the sites, with an empty site beside it, has sometimes just swung aside by about 1 Å, with its bonds whole. A small v is a vacancy.", "notes_with_values_in_HSE06_unless_they_name_another_method": ["In this host HSE06 traps a hole with no defect, about 0.11 eV from its band's edge. So a defect binds one only by as much as its level is deeper than that.", "Some of these results are doubtful; see the notes after them."], "band_gap_eV": {"HSE06": 5.72, "DD-r²SCAN": 6.58, "HISS": 6.58, "r²SCAN": 4.59}, "level_above_valence_band_eV": {"HSE06": 5.66, "DD-r²SCAN": 6.18, "HISS": 6.44, "r²SCAN": 4.78}, "distance_between_the_minima_u½Å": {"HSE06": 2.48, "DD-r²SCAN": 2.6, "HISS": 2.62, "r²SCAN": 2.22}, "longest_move_of_an_atom_Å": {"HSE06": 0.22, "DD-r²SCAN": 0.23, "HISS": 0.23, "r²SCAN": 0.2}, "part_of_each_relaxation_energy_from_ions_beyond_the_cell_eV": 0.28, "states": [{"charge": -1, "net_spin_μB": 1, "structure_in_HSE06": "One Si lies 0.78 Å from a 7-fold site of Hf, with 4 O at 1.64 to 1.72 Å and 1 Ti at 2.83 Å. One Ti lies on a 7-fold site of Hf, with 7 O at 2.00 to 2.32 Å and 1 Si at 2.83 Å. Those two atoms are 2.83 Å apart.", "relaxation_energy_eV": {"HSE06": 1.0, "DD-r²SCAN": 1.1, "HISS": 1.14, "r²SCAN": 0.84}, "phonon_energy_meV": {"HSE06": 31, "DD-r²SCAN": 31, "HISS": 32, "r²SCAN": 30}, "Huang_Rhys_factor": {"HSE06": 27.0, "DD-r²SCAN": 30.0, "HISS": 30.0, "r²SCAN": 22.0}}, {"charge": -2, "net_spin_μB": 0, "structure_in_HSE06": "One Si lies 0.80 Å from a 7-fold site of Hf, with 4 O at 1.64 to 1.72 Å and 1 Ti at 2.81 Å. One Ti lies on a 7-fold site of Hf, with 7 O at 2.00 to 2.33 Å and 1 Si at 2.81 Å. Those two atoms are 2.81 Å apart.", "relaxation_is_a_rough_one_from_an_extended_curve_in": "HSE06, DD-r²SCAN, HISS and r²SCAN", "relaxation_energy_eV": {"HSE06": 0.69, "DD-r²SCAN": 0.8, "HISS": 0.81, "r²SCAN": 0.56}, "phonon_energy_meV": {"HSE06": 29, "DD-r²SCAN": 30, "HISS": 31, "r²SCAN": 26}, "Huang_Rhys_factor": {"HSE06": 17.0, "DD-r²SCAN": 20.0, "HISS": 21.0, "r²SCAN": 14.0}}], "electron_capture": {"reaction": "Si_Hf–Ti_Hf(-1) + e⁻ → Si_Hf–Ti_Hf(-2)", "centre": "repulsive", "energy_released_eV": {"HSE06": 0.06, "DD-r²SCAN": 0.4, "HISS": 0.13, "r²SCAN": -0.2}, "barrier_rests_on_an_extended_curve_in": "DD-r²SCAN and r²SCAN", "barrier_on_the_curves_eV": {"DD-r²SCAN": 0.07}, "Marcus's_barrier_eV": {"HSE06": 0.18, "DD-r²SCAN": 0.08, "HISS": 0.18, "r²SCAN": 0.29}, "absorbed_light_that_frees_the_carrier_eV": {"HSE06": 1.06, "DD-r²SCAN": 1.5, "HISS": 1.27, "r²SCAN": 0.65}, "direct_multiphonon_cross_section_at_300_K_cm²": {"HSE06": 8.9e-19, "DD-r²SCAN": 1.3e-16, "HISS": 1.1e-18, "r²SCAN": 8.7e-21}, "its_range_among_the_hybrids_in_decades": 2.2, "in_HSE06": {"coupling_eV_per_u½Å": 0.081, "coupling_taken_at": "Si_Hf–Ti_Hf(-2)", "Sommerfeld_factor_at_300_K": 0.009, "coefficient_at_300_K_cm³_per_s": 8.3e-12, "cross_section_cm²": {"150 K": 3.9e-21, "450 K": 9.5e-18}, "its_activation_energy_near_300_K_eV": 0.17}}, "hole_capture": {"reaction": "Si_Hf–Ti_Hf(-2) + h⁺ → Si_Hf–Ti_Hf(-1)", "centre": "attractive", "energy_released_eV": {"HSE06": 5.66, "DD-r²SCAN": 6.18, "HISS": 6.44, "r²SCAN": 4.78}, "barrier_rests_on_an_extended_curve_in": "HSE06, DD-r²SCAN and r²SCAN", "barrier_on_the_curves_eV": {"HSE06": "over 2.5", "DD-r²SCAN": "over 2.5", "HISS": "over 2.5", "r²SCAN": "over 2.5"}, "Marcus's_barrier_eV": {"HSE06": "over 2.5", "DD-r²SCAN": "over 2.5", "HISS": "over 2.5", "r²SCAN": "over 2.5"}, "emitted_light_eV": {"HSE06": 4.66, "DD-r²SCAN": 5.08, "HISS": 5.31, "r²SCAN": 3.94}, "its_width_at_0_K_eV": {"HSE06": 0.52, "DD-r²SCAN": 0.54, "HISS": 0.55, "r²SCAN": 0.5}, "doubts_on_the_cross_section": "In HSE06 the capture releases over three times its relaxation energy, where one vibration gives far too little, and other routes usually take over. The coupling along the line is very weak, as it is where symmetry forbids it, so other vibrations, or a band just past the edge, may carry the capture. An attractive centre often captures much faster through its hydrogen-like states.", "direct_multiphonon_cross_section_at_300_K_cm²": {"HSE06": "under 1e-24", "DD-r²SCAN": "under 1e-24", "HISS": "under 1e-24", "r²SCAN": "under 1e-24"}, "in_HSE06": {"coupling_eV_per_u½Å": 0.0028, "coupling_taken_at": "Si_Hf–Ti_Hf(-2)", "Sommerfeld_factor_at_300_K": 30.0}}, "agreement_between_methods": {"the_level_lies": {"in the gap's upper half": "HSE06, DD-r²SCAN and HISS", "outside the gap": "r²SCAN"}, "the_lower_barrier_on_the_curves_is": {"the electron's": "HSE06, DD-r²SCAN, HISS and r²SCAN"}, "the_electron's_capture_is": {"not inverted": "HSE06, DD-r²SCAN, HISS and r²SCAN"}, "the_hole's_capture_is": {"inverted": "HSE06, DD-r²SCAN, HISS and r²SCAN"}, "range_of_λ_among_the_hybrids_as_percent_of_its_mean": 14}, "atoms_in_HSE06": {"orbital_that_takes_the_carrier": "By Löwdin's projections at x = 0.5 and one k-point, which can make like atoms differ, it has 23% on Hf2 (mostly d), 19% on Hf1 (mostly d), 9% on Hf6 (mostly d) and 6% on Hf3 (mostly d), and 26% on the half of the atoms that is furthest from the defect.", "bonds_and_near_distances_that_change_most_Å_from_-1_to_-2": ["O10–Hf5 2.330 → 2.139", "Hf1–Hf2 3.62 → 3.47", "Hf2–O13 2.125 → 2.195", "Hf1–O11 2.025 → 2.080", "Hf4–O12 2.322 → 2.268", "O10–Hf2 2.236 → 2.289", "Hf1–O4 2.372 → 2.322"], "columns": "atom | place at x = 0, in Å from the defect's middle | move to x = 1, in Å | moments at x = 0 and 1, in μB | Bader charges likewise", "nearest_atoms": ["Si1 | 1.00 -0.42 0.91 | -0.03 0.00 0.01 | 0.01 0.02 | 3.27 3.25", "Ti1 | -1.00 0.42 -0.91 | 0.00 0.00 0.00 | 0.87 -0.87 | 2.08 2.08", "O1 | 0.39 -1.49 2.00 | -0.02 -0.01 0.00 | 0.00 0.00 | -1.55 -1.55", "O2 | 0.02 0.90 1.02 | -0.03 0.00 0.01 | 0.01 0.00 | -1.54 -1.54", "O3 | 0.50 -0.88 -0.59 | -0.01 0.00 0.00 | 0.01 -0.01 | -1.52 -1.52", "O4 | 2.60 -0.96 0.56 | -0.03 0.02 0.01 | 0.00 0.03 | -1.55 -1.59", "O5 | 0.20 1.89 -1.56 | -0.01 0.00 0.01 | 0.01 -0.01 | -1.35 -1.35", "O6 | -2.40 1.49 0.16 | -0.01 0.00 -0.01 | 0.01 -0.01 | -1.41 -1.41", "O7 | -1.61 -1.07 -2.28 | 0.00 0.00 0.00 | 0.01 -0.01 | -1.40 -1.40", "O8 | -2.13 1.47 -2.49 | 0.00 0.00 0.00 | 0.01 -0.01 | -1.40 -1.40", "O9 | -2.07 -1.18 0.38 | -0.01 -0.01 0.00 | 0.01 -0.01 | -1.39 -1.40", "Hf1 | 1.90 -2.24 -1.31 | 0.07 0.01 0.05 | 0.00 0.21 | 2.76 2.62", "Hf2 | 3.66 -2.56 1.84 | -0.02 0.02 -0.08 | 0.00 0.24 | 2.78 2.60", "O10 | 2.63 -3.58 0.14 | -0.17 -0.12 0.05 | 0.00 0.06 | -1.42 -1.48", "Hf3 | 4.13 0.47 -0.82 | 0.00 -0.03 0.01 | 0.00 0.04 | 2.75 2.74", "O11 | 0.25 -3.37 -1.63 | 0.02 -0.01 0.02 | 0.00 0.00 | -1.36 -1.36", "O12 | 3.48 -1.09 -2.14 | 0.03 0.03 -0.06 | 0.00 0.02 | -1.42 -1.43", "Hf4 | 2.37 -0.03 -3.88 | 0.01 -0.01 0.01 | 0.00 0.01 | 2.76 2.75", "Hf5 | 1.50 -5.23 1.35 | 0.00 0.00 0.01 | 0.00 0.03 | 2.76 2.76", "O13 | 4.50 -3.32 3.64 | 0.00 0.00 -0.02 | 0.00 0.00 | -1.35 -1.35", "Hf6 | 4.17 -4.77 -0.81 | -0.02 0.07 0.02 | 0.00 0.12 | 2.77 2.70"]}, "curves_in_HSE06": {"columns": "x | Q in u½Å | the cell's energy in eV above its own minimum, of Si_Hf–Ti_Hf(-1) | of Si_Hf–Ti_Hf(-2). Brackets mark a point that the curve leaves out, as one charge's electrons are changing their state there or before it, and a dash one that wasn't obtained.", "points": ["-2.00 | -4.96 | 2.601 | –", "-1.46 | -3.62 | 1.397 | –", "-0.95 | -2.35 | 0.594 | (0.934)", "-0.45 | -1.11 | 0.135 | (0.493)", "0.00 | 0.00 | 0.000 | (0.333)", "0.25 | 0.62 | 0.043 | 0.246", "0.50 | 1.24 | 0.175 | 0.128", "0.75 | 1.86 | 0.399 | 0.036", "1.00 | 2.48 | 0.720 | 0.000", "1.51 | 3.74 | 1.684 | 0.178", "1.91 | 4.75 | 2.788 | 0.624", "2.34 | 5.79 | (4.021) | 1.419", "2.76 | 6.85 | (5.214) | 2.620"]}, "host_crystal": {"primitive_cell_Å": ["5.1136 0.0000 -0.0068", "0.0000 5.1816 0.0000", "-0.8647 0.0000 5.2237"], "supercell_matrix": [[-1, 2, -1], [1, 2, 1], [2, -1, -1]], "nearest_image_Å": 12.4, "means_over_directions_in_r²SCAN": {"optical_permittivity": 4.55, "static_permittivity": 17.6, "mean_longitudinal_optical_phonon_meV": 83}, "masses_of_one_band_and_valley_in_HSE06": {"electron": {"density_of_states": 1.6, "harmonic_mean": 1.3}, "hole": {"density_of_states": 3.1, "harmonic_mean": 2.7}}}, "notes_on_the_results": {"notes_with_values_in_HSE06_unless_they_name_another_method": ["This Si_Hf–Ti_Hf(-2) lies 0.75 eV above the lowest that was found at that charge, and so is metastable. The level between the two charges' lowest states is at 4.91 eV from the valence band's edge.", "Si_Hf–Ti_Hf(-2) has opposed moments, and may be a broken-symmetry stand-in for its true spin state.", "In HSE06 and r²SCAN Si_Hf–Ti_Hf(-1) changes its electronic state on the way to the valence band, probably as its remaining electron hops to the carrier's atom. Its curve is extended from before that change.", "In HSE06 and r²SCAN part of the carrier's orbital lies far from the defect's middle, so its values may depend on the cell's size.", "In r²SCAN the level lies outside the gap, so one of the two charges would give up its carrier to a band."]}, "run_times": ["HSE06 relaxation and search for lower electronic states in our DFT code, 4 runs (144 atoms): 57 to 84 s each on one H100.", "HSE06 in our DFT code: both charges' relaxations, the points of both curves, and the searches for lower electronic states (144 atoms): 387 s on one H100.", "HSE06 relaxation of the perfect supercell, and band edges in the primitive cell, in our DFT code (144 atoms): 19 s on one H200.", "HSE06 electron–phonon couplings with the band edges in our DFT code (144 atoms): 148 s on one H100.", "DD-r²SCAN in our DFT code: both charges' relaxations, the points of both curves, and the searches for lower electronic states (144 atoms): 453 s on one H100.", "DD-r²SCAN relaxation of the perfect supercell, and band edges in the primitive cell, in our DFT code (144 atoms): 17 s on one H200.", "HISS in our DFT code: both charges' relaxations, the points of both curves, and the searches for lower electronic states (144 atoms): 454 s on one H100.", "HISS relaxation of the perfect supercell, and band edges in the primitive cell, in our DFT code (144 atoms): 49 s on one H200.", "r²SCAN in our DFT code: both charges' relaxations, the points of both curves, and the searches for lower electronic states (144 atoms): 2,156 s on 32 vCPUs (AMD EPYC 9755).", "r²SCAN relaxation of the perfect supercell, and band edges in the primitive cell, in our DFT code (144 atoms): 20 s on 32 vCPUs (AMD EPYC)."]}